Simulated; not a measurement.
{"formula": "K2TiAt6", "space_group": "Fm-3m", "property": "relaxed structure and formation energy", "method": {"name": "r²SCAN+rVV10", "program": "our DFT code", "known_error": "On compounds with a large volume per atom in our tests, it missed measured formation enthalpies by 0.06 eV per atom and volumes by 1.7% on average."}, "notes": ["A learned potential took the relaxation's first steps, and DFT finished it. No distortion of lower symmetry was looked for, except any that an order of spins or orbitals brings, so the crystal may be unstable against one.", "The values with spin–orbit coupling rest on a further run, with no atom moved. All the others leave it out. In our tests on six compounds, our DFT code and VASP differed by 0.01 eV per atom on average in the coupling's effect on the formation energy.", "The hull is built from a list of measured and predicted phases of these elements, in the same method. Most of those were relaxed by a learned potential and then loosely by DFT, which in a few left the potential's cell as it was.", "Our list of phases has no other structure of this formula, so none was compared.", "Nearly all the compounds of At from which the hull is built are copies of like elements' compounds, so a missing competing phase is likelier than usual.", "Spin–orbit coupling, left out unless a result names it, is strong in At. In our r²SCAN tests it raised four astatides' formation energies by 0.2 eV per At atom, lowered KAtF₄'s by as much, and narrowed the astatides' gaps by up to 0.9 eV.", "Astatine has no stable isotope, so this crystal is radioactive.", "Its two gaps alone don't show whether spin–orbit coupling has inverted the bands.", "With spin–orbit coupling a gap in r²SCAN+rVV10 is usually too narrow, unless the bands are inverted, so it needn't be nearer the real one than the gap without."], "caution": "Some of these results are doubtful; see the notes after them.", "structure": {"cell": {"a": 11.522}, "sites": [["K", "8c", 0.25, 0.25, 0.25], ["Ti", "4a", 0, 0, 0], ["At", "24e", 0.2472, 0, 0]], "relaxed_in": "r²SCAN+rVV10", "before_relaxation": {"source": "a guess, made by putting other elements into another crystal's structure, with its cell estimated from like compounds, by learned potentials and a fit to DFT's volumes", "space_group": "Fm-3m", "cell": {"a": 11.438}, "sites": [["K", "8c", 0.25, 0.25, 0.25], ["Ti", "4a", 0, 0, 0], ["At", "24e", 0.2493, 0, 0]]}}, "values": {"formation_energy_eV_per_atom": -0.96, "energy_above_hull_meV_per_atom": 31, "band_gap_eV": 0.66, "gap_is_direct": false, "least_direct_gap_eV": 0.67, "density_g_per_cm3": 6.02, "volume_Å3_per_atom": 42.49, "magnetic_order": "none", "formation_energy_with_spin_orbit_eV_per_atom": -0.866, "band_gap_with_spin_orbit_eV": 0.4, "least_direct_gap_with_spin_orbit_eV": 0.46, "dimensions_of_bonding": 3, "is_polar": false, "nearest_neighbours_Å": {"Ti–At": 2.85, "K–At": 4.07}, "neighbours": {"K": "12 At at 4.07 Å [KAt₁₂ cuboctahedron]", "Ti": "6 At at 2.85 Å [TiAt₆ octahedron]", "At": "1 Ti at 2.85 Å and 4 K at 4.07 Å"}, "lowest_mixture_of_other_formulas": [{"formula": "TiAt4", "space_group": "C2/c", "share_of_atoms": 0.556, "formation_energy_eV_per_atom": -0.591, "structure_is_by_analogy": true}, {"formula": "KAt", "space_group": "Fm-3m", "share_of_atoms": 0.444, "formation_energy_eV_per_atom": -1.491, "structure_is_by_analogy": true}], "energy_above_that_mixture_meV_per_atom": 31}, "notes_on_the_results": {"notes": ["With a gap as narrow as this crystal's, r²SCAN+rVV10 can put the wrong valley lowest, as it does in Ge.", "The formation energy is relative to bcc K, ω-Ti (lower in r²SCAN+rVV10 than its usual form) and solid At₂ (a calculated form, as the solid has never been made).", "The relaxed crystal is itself among the listed phases, one built by analogy with a form of Cs₂TiI₆.", "No moments survive from a start with parallel spins.", "The band gap is indirect, from Γ to X. The least direct gap lies at Γ.", "At its size, the gap in r²SCAN+rVV10 is typically 20 to 40% too narrow, by our tests, and can be under half the real one."]}, "run_times": {"relaxation_and_ground_state": ["The learned potential PET-MAD, first guess at the structure, which DFT may not use (9 atoms): 10 s on 4 vCPUs (AMD EPYC).", "Our DFT code, r²SCAN+rVV10 single point, 3 runs (9 atoms): from 29 s (3×3×3 k-mesh) to 59 s (3×3×3 k-mesh, spin-polarised) on 4 vCPUs (Intel Xeon), summing to 2.2 min.", "Our DFT code, r²SCAN+rVV10 relaxation (9 atoms, 4×4×4 k-mesh, 11 steps): 5.7 min on 4 vCPUs (Intel Xeon).", "Our DFT code, r²SCAN+rVV10 relaxation (9 atoms, 5×5×5 k-mesh, 2 steps): 11 s on 16 vCPUs (Intel Xeon).", "Our DFT code, r²SCAN+rVV10 single point with band energies, 2 runs (9 atoms, 4×4×4 k-mesh): 48 s (bands at 11 k-points) and 57 s (bands at 33 k-points) on 4 vCPUs (Intel Xeon).", "Our DFT code, r²SCAN+rVV10+SOC single point with band energies, 2 runs (9 atoms, 3×3×3 k-mesh): 82 s (bands at 8 k-points) and 3.1 min (with a search for the band edges over many further k-points) on 16 vCPUs (Intel Xeon).", "Together these used 1.9 vCPU-hours."]}}